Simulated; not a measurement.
{"formula": "Cs2KNiF6", "space_group": "I4/mmm", "property": "phonon spectrum", "method": {"name": "harmonic phonons by finite displacements in r²SCAN+U", "program": "Our DFT code for the forces and phonopy 4.13 for the interpolation, with our own scripts for the force constants and sums", "known_error": "In our tests of r²SCAN, 11 of 136 crystals with a measured structure had an imaginary mode, and in 7 crystals whose lowest mode was at 20i to 73i cm⁻¹, VASP's lay within 9 cm⁻¹ of it."}, "notes": ["The force constants are from frozen waves at 4 distinct wavevectors, on a superlattice that is at least 12 Å across.", "The LO–TO splitting is from Born charges and ε∞ found by perturbation theory in our DFT code with PBEsol+U, on the crystal as relaxed in PBEsol+U, with a U of 6.2 eV on Ni, so the longitudinal modes and the highest frequency are less sure than the rest.", "The optical frequencies at Γ are without the shift of the longitudinal modes.", "The zone's boundary is listed only where a wave doubles the cell.", "The dispersion's lines are in the reciprocal axes of the conventional cell, and run from Γ up to the wave that doubles the primitive cell. A point with * is interpolated, which is least sure for the lowest branches, and can make a real mode imaginary. At ζ = 0 the longitudinal modes have their shift for that direction. A mode with * that lies below the lowest calculated one may be the interpolation's own error.", "A negative frequency is an imaginary one.", "Wavevectors q are in the reciprocal axes of the conventional cell.", "The remaining notes are on the crystal's structure and ground state.", "In our tests on five chlorides and bromides, the gap in r²SCAN with a U was up to 1.5 eV too narrow. We have tested no fluoride, whose gap may be several eV too narrow.", "r²SCAN+U can choose the wrong magnetic order, or give one to a crystal that really has none.", "With a U, an order of the d orbitals can distort a crystal far more than it really does."], "caution": "Some of these results are doubtful; see the notes after them.", "values": {"has_imaginary_modes": true, "most_imaginary_frequency_cm-1": -34, "most_imaginary_at": "q = (1/2, 0, 1/2)", "highest_frequency_cm-1": 637, "optical_frequencies_at_gamma_cm-1": [69, 69, 71, 86, 89, 89, 89, 92, 92, 96, 159, 164, 164, 197, 205, 205, 231, 255, 255, 283, 314, 314, 440, 448, 448, 539, 605], "highest_longitudinal_frequency_at_gamma_cm-1": 637, "frequencies_at_zone_boundary_cm-1": {"q = (1/2, 0, 1/2)": [-34, 54, 55, 60, 69, 70, 93, 93, 99, 103, 105, 112, 126, 151, 160, 166, 199, 207, 213, 235, 254, 271, 284, 311, 319, 440, 446, 473, 539, 618], "q = (1/2, 1/2, 0)": [54, 57, 58, 66, 68, 72, 75, 77, 95, 100, 108, 111, 160, 161, 164, 201, 210, 217, 227, 231, 252, 274, 284, 315, 324, 440, 447, 461, 540, 605], "q = (0, 0, 1)": [57, 57, 57, 66, 66, 66, 75, 75, 89, 102, 102, 102, 113, 157, 167, 167, 204, 209, 209, 252, 252, 258, 300, 314, 314, 448, 448, 454, 541, 616]}, "dispersion_cm-1": {"(ζ, 0, 0)": {"ζ = 0": [0, 0, 0, 69, 69, 71, 86, 89, 89, 89, 92, 96, 107, 159, 164, 191, 197, 205, 213, 231, 255, 255, 283, 314, 314, 440, 448, 492, 539, 605], "ζ = 1/3*": [-39, 33, 59, 66, 66, 71, 86, 92, 95, 97, 101, 112, 113, 160, 165, 175, 199, 205, 213, 236, 255, 261, 284, 312, 318, 441, 447, 489, 540, 606], "ζ = 1/2*": [-36, 46, 63, 63, 70, 74, 88, 95, 95, 100, 107, 113, 120, 159, 160, 167, 201, 206, 212, 241, 254, 262, 288, 312, 320, 441, 447, 484, 541, 607], "ζ = 1": [57, 57, 57, 66, 66, 66, 75, 75, 89, 102, 102, 102, 113, 157, 167, 167, 204, 209, 209, 252, 252, 258, 300, 314, 314, 448, 448, 454, 541, 616]}, "(ζ, ζ, 0)": {"ζ = 0": [0, 0, 0, 69, 69, 71, 86, 89, 89, 89, 92, 96, 107, 159, 164, 191, 197, 205, 213, 231, 255, 255, 283, 314, 314, 440, 448, 492, 539, 605], "ζ = 1/12*": [-6, 12, 12, 69, 69, 71, 88, 90, 91, 91, 93, 97, 111, 159, 164, 190, 197, 206, 214, 231, 255, 256, 283, 314, 315, 440, 447, 491, 540, 605], "ζ = 1/4*": [34, 35, 47, 64, 68, 69, 83, 86, 92, 95, 105, 116, 135, 160, 164, 187, 199, 207, 216, 229, 254, 265, 283, 314, 319, 440, 447, 483, 540, 605], "ζ = 1/2": [54, 57, 58, 66, 68, 72, 75, 77, 95, 100, 108, 111, 160, 161, 164, 201, 210, 217, 227, 231, 252, 274, 284, 315, 324, 440, 447, 461, 540, 605]}, "(0, 0, ζ)": {"ζ = 0": [0, 0, 0, 69, 69, 71, 86, 89, 89, 92, 92, 96, 106, 164, 164, 197, 199, 205, 205, 231, 255, 255, 287, 314, 314, 440, 448, 448, 539, 637], "ζ = 1/2*": [35, 35, 62, 65, 65, 67, 67, 83, 83, 96, 96, 98, 128, 166, 166, 166, 200, 207, 207, 244, 254, 254, 293, 313, 313, 444, 446, 446, 540, 630], "ζ = 1": [57, 57, 57, 66, 66, 66, 75, 75, 89, 102, 102, 102, 113, 157, 167, 167, 204, 209, 209, 252, 252, 258, 300, 314, 314, 448, 448, 454, 541, 616]}}, "density_of_states": {"bin_width_cm-1": 40, "percent_of_modes": [2, 17, 21, 6, 7, 12, 7, 9, 1, 0, 3, 7, 0, 3, 0, 3], "percent_imaginary": 1.0}, "mean_frequency_cm-1": null, "zero_point_energy_meV_per_atom": null, "vibrational_entropy_J_per_K_mol_atoms": null, "isochoric_heat_capacity_J_per_K_mol_atoms": null}, "structure": {"cell": {"a": 6.368, "c": 8.756}, "sites": [["Cs", "4d", 0, 0.5, 0.25], ["K", "2a", 0, 0, 0], ["Ni", "2b", 0, 0, 0.5], ["F", "4e", 0, 0, 0.2954], ["F", "8h", 0.2854, 0.2854, 0]], "relaxed_in": "r²SCAN+U (U = 2.4 eV on Ni)", "starting_structure": "a calculated one from the Materials Project"}, "ground_state": {"method": "r²SCAN+U", "program": "our DFT code", "energy_above_hull_meV_per_atom": 0, "magnetic_order": "ferromagnetic", "kind_of_order_is_decided_in_this_method": false}, "notes_on_the_results": {"notes": ["There are imaginary modes at 1 of the 4 wavevectors that were calculated. The lowest calculated mode is 34i cm⁻¹ at q = (1/2, 0, 1/2). It has 47% of its kinetic energy on F and 45% on Cs, and moves the atoms mostly perpendicular to c. F moves furthest. So the crystal would distort at 0 K, unless zero-point motion prevents it. Heat can make such a structure stable, which harmonic phonons can't show.", "The sums over the modes don't count as values, since they need every mode to be real. With every imaginary mode, which is 1.0% of all, taken as a real one of the same size, the sums over the zone give a mean frequency of 212 cm⁻¹, a zero-point energy of 39.4 meV per atom, and at 298 K an entropy of 32.9 and a heat capacity of 22.2 J/(K·mol of atoms). The lowest gap in the spectrum runs from 274 to 283 cm⁻¹.", "The forces are those of its calculated ferromagnetic order at 0 K.", "Its d or f orbitals are ordered, and how its modes split depends on which of their states the search found.", "The remaining notes are on the crystal's structure and ground state.", "The crystal's relaxation began in space group Fm-3m with 10 atoms in the primitive cell, and didn't keep that symmetry.", "The magnetic order is undecided, since the lowest states are too close to rank with confidence."]}, "run_times": {"this_property": ["Our DFT code, r²SCAN+U single point (10 atoms, 128 k-points, spin-polarised): 22 s on 4 vCPUs (AMD EPYC).", "Our DFT code, r²SCAN+U single point, 30 runs (spin-polarised): from 22 s (10 atoms, 128 k-points) to 63 s (20 atoms, 64 k-points) on 16 vCPUs, summing to 21 min.", "Our DFT code, PBEsol+U single point, 5 runs (10 atoms, spin-polarised): from 7 s (3×3×3 k-mesh, light settings) to 19 s (6×6×6 k-mesh) on 4 vCPUs (AMD EPYC), summing to 54 s.", "Our DFT code, PBEsol+U search for the lowest filling of the orbitals, 2 runs (10 atoms, 16 k-points, spin-polarised, light settings): 4 to 14 s each on 4 vCPUs (AMD EPYC).", "Our DFT code, PBEsol+U relaxation (10 atoms, 75 k-points, spin-polarised, 6 steps): 16 s on 4 vCPUs (AMD EPYC).", "Our DFT code, PBEsol+U single point with band energies, 3 runs (10 atoms, 6×6×6 k-mesh, spin-polarised): from 15 s (bands at 11 k-points) to 24 s (bands at 60 k-points) on 4 vCPUs (AMD EPYC), summing to 55 s.", "Our DFT code, PBEsol+U DFPT permittivity and Born charges with their ground state (10 atoms, 5×5×5 k-mesh, spin-polarised): 56 s on 16 vCPUs (AMD EPYC).", "phonopy, phonon spectrum and thermal properties from given force constants (10 atoms): 4 s on 4 vCPUs (AMD EPYC).", "phonopy, phonon density of states from given force constants (10 atoms): 3 s on 4 vCPUs (AMD EPYC).", "phonopy, phonon dispersion from given force constants (10 atoms): 2 s on 4 vCPUs (AMD EPYC).", "Together these used 6.0 vCPU-hours."]}}